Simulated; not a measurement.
{"material": "amorphous Tm₀.₅Zn₀.₅O₀.₉₁N₀.₂₃ on 4H-SiC", "family": "amorphous insulators on GaN and silicon carbide", "design": {"channel": "4H-SiC", "host": "Tm", "guest": "Zn", "share": 0.5, "nitrogen": 0.2}, "what": "one cell of amorphous Tm₀.₅Zn₀.₅O₀.₉₁N₀.₂₃", "formula": "Tm27Zn27N13O48", "method": "Quenched from the melt with the learned potential PET-MAD, which also gave the vibrations, and relaxed with its cell in r²SCAN (our DFT code). The gap with vibrations is from one snapshot, so its difference from the gap at rest is noisy. A gap is at Γ. It passes over one filled level for every 20 anions, and up to as many empty ones that are spread over fewer than ten atoms. The optical permittivity is from r²SCAN in VASP.", "check_against_measurements": {"summary": "Barriers for holes were compared with 18 photoemission values from three groups, mostly of simple oxides on GaN. A change of insulator within one group's values was 0.63 eV off, against 1.03 eV for predicting no change, but among the metal oxides alone it was hardly better than predicting no change. Barriers for electrons failed the same check (1.6 eV off, no better than no change), and oxynitrides, the interface's own dipole and the other properties are unchecked.", "properties": {"barrier for holes": {"bar": "missed, with an error in a change of 0.63 eV, where 0.5 was allowed and predicting no change gives 1.03", "least_change_taken_as_resolved": "0.65 eV"}}, "failed": {"barrier for electrons": "an error in a change of 1.63 eV, against a bar of 0.50 and 1.60 for predicting no change"}}, "known_limit": "Against 12 measured cases on GaN and SiC, ten of this method's conduction edges were within about 0.8 eV, as often high as low. MgO's was about 3 eV too low, and that of an oxide of Al and Ti 1.5 eV too high. So a change in the barrier for electrons between insulators was no better than predicting none. Where our DFT code holds a lanthanide's 4f shell in the core, it uses pslibrary's PAW files with an added f projector. That projector was set by agreement with VASP, so a repeat in VASP isn't wholly independent.", "caveats": ["The learned potential treated Tm as Lu. DFT has Tm with its 4f shell in the core, so the edges leave out any 4f levels.", "By our own rule, a cell is partly crystallised if its cations' strongest Bragg peak is over half a perfect crystal's. Glassy ones have 0.15 to 0.4 of it, and some lie between.", "The hybrid's gaps of these glasses can miss those of real films by about 2 eV either way. Silica's is 9.9 eV against a measured 8.9 (Afanas'ev and Stesmans, 2000), and MgO's barriers on GaN are 2.3 eV for holes and 0.1 for electrons, against a measured 1.2 and 2.8 (Supardan and colleagues, 2019)."], "quench_ps": 14.1, "partly_crystallised": false, "density_g_cm3": 7.545, "optical_permittivity_zz": 4.334, "gap_ev": {"r2scan": 2.016, "hse06": 2.915, "dielectric_dependent_pbe0": 3.482, "dielectric_dependent_pbe0_with_vibrations": 3.342}, "cations": {"Tm": {"anions_around": 5.852, "median_bond_angstrom": 2.248}, "Zn": {"anions_around": 3.481, "median_bond_angstrom": 1.976}}, "largest_force_left_ev_angstrom": 0.017, "structure_from_learned_potential": {"lattice_angstrom": [[11.615, 0.0, 0.0], [0.0, 11.615, 0.0], [0.0, 0.0, 11.615]], "sites_fractional": [["O", 0.7487, 0.1048, 0.2529], ["O", 0.4664, 0.022, 0.1696], ["O", 0.6779, 0.6, 0.049], ["O", 0.3626, 0.6494, 0.1195], ["Tm", 0.4008, 0.9257, 0.3185], ["O", 0.4033, 0.5594, 0.5968], ["O", 0.5448, 0.212, 0.3364], ["Tm", 0.0639, 0.1273, 0.9666], ["Zn", 0.7862, 0.6695, 0.4426], ["Tm", 0.8091, 0.9485, 0.8249], ["N", 0.1355, 0.6707, 0.2704], ["Tm", 0.3073, 0.1357, 0.786], ["Tm", 0.8559, 0.5929, 0.9697], ["Zn", 0.9936, 0.74, 0.2054], ["Tm", 0.7193, 0.6956, 0.7144], ["O", 0.7771, 0.9366, 0.4225], ["Tm", 0.8012, 0.2088, 0.9623], ["Zn", 0.2043, 0.7478, 0.1318], ["Tm", 0.0431, 0.5258, 0.3652], ["Tm", 0.2177, 0.3261, 0.6076], ["O", 0.948, 0.2148, 0.8317], ["N", 0.7149, 0.1171, 0.8039], ["O", 0.0975, 0.7143, 0.7504], ["O", 0.3596, 0.7581, 0.3951], ["Tm", 0.2362, 0.6175, 0.6631], ["Zn", 0.7301, 0.6927, 0.1986], ["O", 0.8091, 0.7577, 0.8903], ["N", 0.1323, 0.3711, 0.4331], ["O", 0.5759, 0.6335, 0.8356], ["N", 0.1814, 0.0092, 0.8564], ["O", 0.8488, 0.7576, 0.5824], ["Tm", 0.708, 0.1211, 0.4305], ["O", 0.4521, 0.0632, 0.6704], ["Zn", 0.6331, 0.8478, 0.431], ["Zn", 0.5969, 0.1794, 0.7092], ["O", 0.0957, 0.9153, 0.4462], ["Zn", 0.172, 0.7652, 0.412], ["Tm", 0.9819, 0.2365, 0.497], ["N", 0.4074, 0.14, 0.9461], ["O", 0.3505, 0.3132, 0.7348], ["Zn", 0.871, 0.9046, 0.0648], ["N", 0.1378, 0.1573, 0.617], ["O", 0.2616, 0.8985, 0.1947], ["O", 0.4627, 0.8444, 0.9829], ["Tm", 0.9228, 0.9276, 0.5298], ["Zn", 0.3077, 0.6384, 0.2826], ["O", 0.6444, 0.865, 0.7885], ["Zn", 0.2865, 0.4246, 0.402], ["N", 0.373, 0.3147, 0.4987], ["N", 0.967, 0.9011, 0.2013], ["Zn", 0.4803, 0.6723, 0.7008], ["Zn", 0.8367, 0.1789, 0.7018], ["Tm", 0.9558, 0.3995, 0.7945], ["Zn", 0.1652, 0.8487, 0.8301], ["O", 0.8878, 0.3338, 0.632], ["Zn", 0.1833, 0.0477, 0.5076], ["O", 0.7311, 0.3054, 0.1261], ["Zn", 0.5325, 0.9165, 0.6749], ["O", 0.5441, 0.9885, 0.4332], ["O", 0.1313, 0.4629, 0.7103], ["Tm", 0.3706, 0.686, 0.9374], ["Tm", 0.4445, 0.1442, 0.4873], ["O", 0.3389, 0.7336, 0.7592], ["Tm", 0.7583, 0.4163, 0.5224], ["O", 0.5696, 0.337, 0.7907], ["O", 0.3432, 0.4891, 0.9273], ["O", 0.5127, 0.357, 0.0673], ["O", 0.0062, 0.3927, 0.2367], ["O", 0.3006, 0.0546, 0.3952], ["N", 0.2024, 0.7632, 0.9706], ["O", 0.9452, 0.9506, 0.7085], ["Zn", 0.8101, 0.9421, 0.259], ["O", 0.899, 0.0279, 0.9624], ["Tm", 0.5026, 0.6231, 0.4379], ["Tm", 0.3356, 0.9691, 0.034], ["Tm", 0.3783, 0.468, 0.1211], ["Zn", 0.5644, 0.1053, 0.9043], ["N", 0.658, 0.7008, 0.3526], ["O", 0.6673, 0.5209, 0.6538], ["Tm", 0.577, 0.1976, 0.1577], ["Zn", 0.6623, 0.4393, 0.0628], ["O", 0.7933, 0.4106, 0.9152], ["Tm", 0.6317, 0.7663, 0.9625], ["O", 0.1785, 0.1147, 0.1246], ["Tm", 0.9777, 0.6394, 0.6348], ["O", 0.5917, 0.46, 0.4576], ["O", 0.2417, 0.3521, 0.1305], ["O", 0.6633, 0.0929, 0.0335], ["Tm", 0.867, 0.2464, 0.2325], ["Zn", 0.4925, 0.3646, 0.3669], ["O", 0.5697, 0.7669, 0.5896], ["Tm", 0.4961, 0.3976, 0.6225], ["O", 0.6123, 0.2386, 0.5588], ["N", 0.7209, 0.8473, 0.1215], ["Zn", 0.0234, 0.4083, 0.076], ["O", 0.8912, 0.5455, 0.4728], ["O", 0.8877, 0.6304, 0.1501], ["Zn", 0.0726, 0.0526, 0.7303], ["O", 0.1257, 0.639, 0.5168], ["Zn", 0.437, 0.342, 0.8907], ["Zn", 0.6719, 0.4659, 0.8115], ["Zn", 0.1086, 0.6418, 0.926], ["O", 0.9599, 0.2434, 0.07], ["Tm", 0.1441, 0.2727, 0.2616], ["Zn", 0.1939, 0.4227, 0.8832], ["Tm", 0.1128, 0.9928, 0.2597], ["O", 0.8205, 0.2858, 0.4053], ["O", 0.8643, 0.104, 0.5499], ["O", 0.1851, 0.2554, 0.8987], ["Zn", 0.2887, 0.2232, 0.0352], ["O", 0.0243, 0.1501, 0.3295], ["N", 0.3996, 0.5014, 0.3128], ["N", 0.0381, 0.4982, 0.944], ["O", 0.8713, 0.5708, 0.7631], ["Zn", 0.6049, 0.9548, 0.1244]]}, "structure_after_r2scan": {"lattice_angstrom": [[11.661, -0.065, 0.217], [-0.065, 11.452, -0.167], [0.217, -0.167, 11.999]], "sites_fractional": [["O", 0.7483, 0.1027, 0.2522], ["O", 0.4724, 0.0228, 0.1771], ["O", 0.6751, 0.5971, 0.0411], ["O", 0.3604, 0.6514, 0.122], ["Tm", 0.4061, 0.9204, 0.3209], ["O", 0.3997, 0.5654, 0.5999], ["O", 0.5561, 0.2124, 0.3454], ["Tm", 0.0729, 0.1224, 0.9613], ["Zn", 0.7834, 0.6639, 0.4453], ["Tm", 0.8099, 0.9467, 0.8227], ["N", 0.1322, 0.6659, 0.2705], ["Tm", 0.3175, 0.1351, 0.7906], ["Tm", 0.8474, 0.5916, 0.9505], ["Zn", 0.9959, 0.7359, 0.2028], ["Tm", 0.7022, 0.6933, 0.7144], ["O", 0.7828, 0.9316, 0.4157], ["Tm", 0.8133, 0.2049, 0.9678], ["Zn", 0.2069, 0.7447, 0.1342], ["Tm", 0.0466, 0.5252, 0.3805], ["Tm", 0.2155, 0.327, 0.5996], ["O", 0.9593, 0.2152, 0.838], ["N", 0.7205, 0.1243, 0.8083], ["O", 0.0894, 0.7118, 0.7596], ["O", 0.3551, 0.7537, 0.396], ["Tm", 0.2265, 0.622, 0.6585], ["Zn", 0.7264, 0.6915, 0.1941], ["O", 0.7978, 0.7531, 0.8744], ["N", 0.1301, 0.3641, 0.4225], ["O", 0.5488, 0.6506, 0.8361], ["N", 0.1771, 0.0142, 0.8339], ["O", 0.8377, 0.755, 0.5876], ["Tm", 0.712, 0.1181, 0.4298], ["O", 0.4615, 0.0663, 0.6686], ["Zn", 0.637, 0.8459, 0.4226], ["Zn", 0.6069, 0.178, 0.7095], ["O", 0.0896, 0.9187, 0.4359], ["Zn", 0.1696, 0.7683, 0.4079], ["Tm", 0.9846, 0.2346, 0.486], ["N", 0.4108, 0.1184, 0.9442], ["O", 0.3438, 0.3154, 0.7254], ["Zn", 0.8761, 0.9075, 0.0624], ["N", 0.1211, 0.1617, 0.6026], ["O", 0.2653, 0.896, 0.2078], ["O", 0.4649, 0.8412, 0.9945], ["Tm", 0.919, 0.9256, 0.5282], ["Zn", 0.3055, 0.6332, 0.2831], ["O", 0.6414, 0.8702, 0.7864], ["Zn", 0.2855, 0.4063, 0.389], ["N", 0.3761, 0.3174, 0.4969], ["N", 0.9665, 0.8977, 0.1935], ["Zn", 0.4645, 0.6871, 0.7025], ["Zn", 0.845, 0.1753, 0.7017], ["Tm", 0.9722, 0.3962, 0.7882], ["Zn", 0.1827, 0.85, 0.8307], ["O", 0.8876, 0.3303, 0.636], ["Zn", 0.182, 0.0504, 0.5015], ["O", 0.7417, 0.3053, 0.1245], ["Zn", 0.5402, 0.9211, 0.6761], ["O", 0.5503, 0.9862, 0.4311], ["O", 0.1155, 0.4703, 0.6869], ["Tm", 0.3698, 0.6858, 0.94], ["Tm", 0.4509, 0.1436, 0.4913], ["O", 0.3216, 0.7368, 0.7686], ["Tm", 0.7559, 0.4066, 0.5297], ["O", 0.558, 0.3343, 0.7888], ["O", 0.3388, 0.4911, 0.9421], ["O", 0.5225, 0.3469, 0.0826], ["O", 0.9902, 0.4121, 0.2408], ["O", 0.3135, 0.0467, 0.4094], ["N", 0.202, 0.7742, 0.9783], ["O", 0.9402, 0.956, 0.7013], ["Zn", 0.8097, 0.9369, 0.2552], ["O", 0.9018, 0.0244, 0.9575], ["Tm", 0.4981, 0.6235, 0.4401], ["Tm", 0.3416, 0.9675, 0.051], ["Tm", 0.3944, 0.4682, 0.126], ["Zn", 0.5713, 0.1121, 0.9074], ["N", 0.662, 0.694, 0.351], ["O", 0.6644, 0.5098, 0.6656], ["Tm", 0.5873, 0.1953, 0.1694], ["Zn", 0.6659, 0.431, 0.0541], ["O", 0.7916, 0.4009, 0.9159], ["Tm", 0.6288, 0.764, 0.9625], ["O", 0.1867, 0.105, 0.1162], ["Tm", 0.9698, 0.6403, 0.6418], ["O", 0.5938, 0.4667, 0.4672], ["O", 0.2529, 0.3533, 0.1201], ["O", 0.6664, 0.0927, 0.033], ["Tm", 0.863, 0.2509, 0.2342], ["Zn", 0.4975, 0.3668, 0.3736], ["O", 0.5679, 0.7643, 0.5917], ["Tm", 0.4937, 0.4016, 0.6226], ["O", 0.6182, 0.2426, 0.5634], ["N", 0.7249, 0.8444, 0.1187], ["Zn", 0.9946, 0.492, 0.1085], ["O", 0.8877, 0.5425, 0.482], ["O", 0.8891, 0.6283, 0.131], ["Zn", 0.0727, 0.0587, 0.721], ["O", 0.118, 0.6534, 0.5204], ["Zn", 0.4179, 0.373, 0.8623], ["Zn", 0.6929, 0.4306, 0.7985], ["Zn", 0.1042, 0.6548, 0.9205], ["O", 0.9776, 0.229, 0.0891], ["Tm", 0.1179, 0.2737, 0.2155], ["Zn", 0.1809, 0.4171, 0.9553], ["Tm", 0.1092, 0.9917, 0.2569], ["O", 0.8209, 0.2827, 0.4073], ["O", 0.8594, 0.1018, 0.546], ["O", 0.1992, 0.2555, 0.9083], ["Zn", 0.3108, 0.2205, 0.0306], ["O", 0.0217, 0.1518, 0.3193], ["N", 0.4031, 0.4986, 0.3131], ["N", 0.0357, 0.5043, 0.9524], ["O", 0.8702, 0.5566, 0.7658], ["Zn", 0.6104, 0.9554, 0.1219]]}, "run_times": ["r²SCAN and HSE06 on the channel's crystal in our DFT code (8 atoms): 8 s on 16 vCPUs (Intel Xeon).", "melt, quench and vibrations of the glass with PET-MAD, 6 runs (115 atoms): 1,995 to 2,146 s each on 4 vCPUs (AMD EPYC).", "r²SCAN relaxation of the glass in our DFT code, 6 runs (115 atoms): 164 to 689 s each on 16 vCPUs (AMD EPYC, Intel Xeon).", "levels of the glass in our DFT code, once with HSE06 and twice with dielectric-dependent PBE0, 6 runs (115 atoms): 320 to 669 s each on 16 vCPUs (AMD EPYC, Intel Xeon).", "melt and quench of the insulator on the channel with PET-MAD, 10 runs (290 atoms): 926 to 1,637 s each on 16 vCPUs (AMD EPYC).", "r²SCAN relaxation of the stack in our DFT code, 10 runs (386 atoms): 389 to 880 s each on 16 vCPUs (AMD EPYC, Intel Xeon)."]}